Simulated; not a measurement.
{"formula": "PdPtZn", "space_group": "Cm", "property": "relaxed structure and formation energy", "method": {"name": "r²SCAN", "program": "our DFT code", "known_error": "On alloys and other crystals with few anions or none in our tests, it missed measured formation enthalpies by 0.05 eV per atom and volumes by 1.5% on average. Its competing phases and elements may have used any of our builds. Put on one zero, their energies agreed within 0.13 meV per atom in nine of ten, but about one magnetic run in fifty ended in another state."}, "notes": ["A learned potential took the relaxation's first steps, and DFT finished it. No distortion of lower symmetry was looked for, except any that an order of spins or orbitals brings, so the crystal may be unstable against one.", "The values with spin–orbit coupling rest on a further run, with no atom moved. All the others leave it out. In our tests on six compounds, our DFT code and VASP differed by 0.01 eV per atom on average in the coupling's effect on the formation energy.", "The hull is built from a list of measured and predicted phases of these elements, in the same method. Most of those were relaxed by a learned potential and then loosely by DFT, which in a few left the potential's cell as it was.", "In our tests the cohesive energies of 22 transition metals missed by 0.4 eV per atom on average, and a compound carries its elements' errors in proportion.", "The states at the Fermi level are averaged over about 0.1 eV.", "A label such as Pd1 counts that element's sites, in the structure's order.", "The formation energy is relative to fcc Pd (ferromagnetic in r²SCAN, unlike the real metal; the moments lower that metal by about 10 meV per Pd atom), fcc Pt and hcp Zn."], "values": {"formation_energy_eV_per_atom": -0.453, "energy_above_hull_meV_per_atom": 14, "cohesive_energy_eV_per_atom": 4.2, "band_gap_eV": 0.0, "states_at_fermi_level_per_eV_per_atom": 0.47, "unenhanced_sommerfeld_coefficient_mJ_per_K2_per_mol_of_atoms": 1.11, "density_g_per_cm3": 14.06, "volume_Å3_per_atom": 14.44, "magnetic_order": "none", "formation_energy_with_spin_orbit_eV_per_atom": -0.439, "band_gap_with_spin_orbit_eV": 0.0, "states_at_fermi_level_with_spin_orbit_per_eV_per_atom": 0.49, "dimensions_of_bonding": 3, "is_polar": true, "nearest_neighbours_Å": {"Pd–Zn": 2.59, "Pt–Zn": 2.59}, "neighbours": {"Pd1": "6 Zn (2 at 2.59, 2 at 2.70 and 2 at 2.74 Å), 3 Pt (1 at 2.82, 1 at 2.90 and 1 at 3.10 Å) and 4 Pd (2 at 2.83 and 2 at 2.85 Å)", "Pd2": "3 Zn (2 at 2.63 and 1 at 2.65 Å), 5 Pt (2 at 2.69, 2 at 2.73 and 1 at 2.84 Å) and 4 Pd (2 at 2.83 and 2 at 2.85 Å) [cuboctahedron]", "Pt1": "6 Zn (2 at 2.59, 2 at 2.70 and 2 at 2.74 Å), 4 Pt (2 at 2.83 and 2 at 2.84 Å) and 3 Pd (1 at 2.84, 1 at 2.90 and 1 at 3.10 Å)", "Pt2": "3 Zn (2 at 2.63 and 1 at 2.67 Å), 5 Pd (2 at 2.69, 2 at 2.73 and 1 at 2.82 Å) and 4 Pt (2 at 2.83 and 2 at 2.84 Å) [cuboctahedron]", "Zn1": "4 Pt (2 at 2.59 and 2 at 2.63 Å), 5 Pd (1 at 2.65, 2 at 2.70 and 2 at 2.74 Å) and 2 Zn at 2.83 Å", "Zn2": "4 Pd (2 at 2.59 and 2 at 2.63 Å), 5 Pt (1 at 2.67, 2 at 2.70 and 2 at 2.74 Å) and 2 Zn at 2.83 Å"}, "lowest_mixture_of_other_formulas": [{"formula": "Pd2Zn", "space_group": "Pnma", "share_of_atoms": 0.467, "formation_energy_eV_per_atom": -0.48, "structure_is_from": "the Materials Project"}, {"formula": "Pt3Zn", "space_group": "Pm-3m", "share_of_atoms": 0.267, "formation_energy_eV_per_atom": -0.364, "structure_is_from": "the Materials Project"}, {"formula": "PdPt6Zn5", "space_group": "Immm", "share_of_atoms": 0.267, "formation_energy_eV_per_atom": -0.547, "structure_is_from": "Alexandria"}], "energy_above_that_mixture_meV_per_atom": 14}, "structure": {"cell": {"a": 13.608, "b": 2.831, "c": 4.622, "beta": 103.31}, "sites": [["Pd", "2a", 0, 0, 0], ["Pd", "2a", 0.3216, 0, 0.0356], ["Pt", "2a", 0.1441, 0, 0.5697], ["Pt", "2a", 0.8226, 0, 0.541], ["Zn", "2a", 0.4804, 0, 0.4917], ["Zn", "2a", 0.663, 0, 0.0782]], "relaxed_in": "r²SCAN", "before_relaxation": {"source": "a calculated one from the Alexandria database", "space_group": "Cm", "cell": {"a": 13.803, "b": 2.852, "c": 4.692, "beta": 104.56}, "sites": [["Pd", "2a", 0, 0, 0], ["Pd", "2a", 0.3226, 0, 0.0321], ["Pt", "2a", 0.1469, 0, 0.558], ["Pt", "2a", 0.824, 0, 0.5375], ["Zn", "2a", 0.4827, 0, 0.4929], ["Zn", "2a", 0.6635, 0, 0.0656]]}}, "notes_on_the_results": {"notes": ["Another structure of this formula, one from OQMD in space group Pm, lies 6 meV per atom below the crystal. That structure has a formation energy of −0.459 eV per atom and 14.4 Å³ per atom, and is listed with 6 atoms in its primitive cell. On its own mesh of k-points, that structure's gap is zero in r²SCAN.", "No lower state came from starting with parallel or opposed spins."]}, "run_times": {"relaxation_and_ground_state": ["The learned potential PET-MAD, first guess at the structure, which DFT may not use (6 atoms): 14 s on 4 vCPUs (AMD EPYC).", "Our DFT code, r²SCAN single point, 10 runs (6 atoms): from 18 s (405 k-points, light settings) to 61 s (405 k-points, spin-polarised, light settings) on 4 vCPUs (Intel Xeon), summing to 5.5 min.", "Our DFT code, r²SCAN single point, 4 runs (12 atoms, spin-polarised, light settings): from 27 s (225 k-points) to 46 s (240 k-points) on 16 vCPUs (Intel Xeon), summing to 2.3 min.", "Our DFT code, r²SCAN relaxation, 2 runs (6 atoms, 5 steps): 13 s (480 k-points) and 20 s (972 k-points) on 16 vCPUs (Intel Xeon).", "Our DFT code, r²SCAN single point with band energies (6 atoms, 560 k-points, bands at 614 k-points): 21 s on 16 vCPUs (Intel Xeon).", "Our DFT code, r²SCAN single point with density of states (6 atoms, 225 k-points, 1,800-point k-mesh for the density of states): 11 s on 16 vCPUs (Intel Xeon).", "Our DFT code, r²SCAN+SOC single point with density of states (6 atoms, 225 k-points, 1,800-point k-mesh for the density of states): 40 s on 16 vCPUs (Intel Xeon).", "Together these used 87 vCPU-minutes."]}}